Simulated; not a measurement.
{"formula": "Ca2Au2Ga3", "space_group": "C2/m", "property": "optical response and colour of a metal", "method": {"name": "r²SCAN", "program": "dft", "known_error": "In our tests on 21 metals, its reflectance near 633 nm missed the measured one by 4 percentage points in the median, but by 19 to 28 in copper, TiN and AuAl₂, and in an earlier test by 38 in VN."}, "notes": ["The spectrum is that of independent particles, without local fields or spin–orbit coupling. The free electrons' damping isn't calculated, but taken as 0.1 eV. The transitions between bands are smeared by 0.1 eV, and their lifetimes, which would smooth peaks and dips, are left out.", "A reflectance is a flat surface's at normal incidence, and the colour is that of its mirror reflection in daylight. They and ε are means over polarisations. The film is free-standing and has that mean ε, and the sunlight is AM1.5G. The sphere is far smaller than the wavelength, and a value for a range is a mean over photon energy.", "r²SCAN puts the filled d bands of Au too high, so any transitions from them begin too low, in a true metal by some tenths of an eV.", "The lowest plasmon is taken as the first energy at which ε₁ rises through zero with an ε₂ under 2, or under 5 if that zero is sharp. The strongest peak of energy loss can lie far higher. Over 8 eV ε₁ often grazes zero, so the plasmon can be many eV wide, and another zero could have counted. Its energy hasn't been tested against measurement."], "values": {"unscreened_plasma_energy_of_free_electrons_eV": 4.76, "least_unscreened_plasma_energy_over_polarisations_eV": 4.0, "polarisation_of_plasmon_and_onset": "in the direction in which the crystal conducts best", "lowest_plasmon_eV": 12.7, "interband_onset_eV": null, "reflectance_percent": {"450 nm": 64, "550 nm": 61, "633 nm": 67, "650 nm": 66}, "permittivity_at_633_nm": {"ε1": -12, "ε2": 18}, "interband_ε2": {"0.5 eV": 91, "0.75 eV": 58, "1 eV": 40, "1.25 eV": 29, "1.5 eV": 23, "2 eV": 17, "3 eV": 7.3, "5 eV": 5.4}, "plasmonic_quality_−ε1/ε2_at_633_nm": 0.68, "colour_CIELAB": {"L*": 83, "a*": 3, "b*": -1, "C*": 3}, "sunlight_absorbed_by_an_opaque_piece_percent": 32, "daylight_through_a_10_nm_film_percent": 26, "width_of_hyperbolic_range_eV": 0.0, "absorption_of_a_small_sphere_in_water_um2_per_um3": {"400 to 700 nm": 18, "700 to 1350 nm": 4.7}, "mean_interband_ε2_from_800_to_2500_nm": 45}, "structure": {"cell": {"a": 10.537, "b": 4.407, "c": 6.823, "beta": 114.81}, "sites": [["Ca", "4i", 0.3474, 0, 0.2244], ["Au", "4i", 0.3587, 0, 0.7622], ["Ga", "2a", 0, 0, 0], ["Ga", "4i", 0.1029, 0, 0.4328]], "relaxed_in": "r²SCAN", "starting_structure": "a calculated one from the Alexandria database"}, "ground_state": {"method": "r²SCAN", "program": "dft", "energy_above_hull_meV_per_atom": 97, "magnetic_order": "none"}, "notes_on_the_results": {"notes": ["The free electrons' plasma energy is 4.76 eV (5.1 along b, 5.1 at 55° from a and 4.0 at 30° from c). The plasmon is given for light polarised in the direction in which the crystal conducts best. With the transitions between bands, the lowest plasmon lies at 12.70 eV, where that polarisation's ε₁ rises through zero and ε₂, with the free electrons' part, is 0.71.", "For light polarised in the direction in which the crystal conducts best, the ε₂ of the transitions between bands is already over 1 at 0.3 eV, the lowest energy that is looked at, so no onset is given. A clear window, in which it stays under 1 just above the plasmon, is looked for only where the plasmon lies under 5 eV.", "At 633 nm, by axis, ε is −21 + 20i at 49° from c, −11 + 21i along b and −6.0 + 14i at 24° from a. Depending on the polarisation, the reflectance runs from 58 to 76%, a contrast of 18 points.", "The absorption of a small sphere of it in water has no strong, clear peak between 0.5 and 5 eV, but rises to 83 μm² per μm³ by 5 eV. The sphere's plasmon needs ε₁ near −3.5 and a small ε₂.", "From 4.72 eV to 5.46 eV, ε₁ is negative for one polarisation and positive for another, and that is the widest of several such stretches. But to count as hyperbolic it has to be larger in size than ε₂ in both, and no such range is 0.05 eV wide. Within that stretch it comes nearest at 5.12 eV, where ε is −1.7 + 4.5i nearly perpendicular to the ab plane and 0.33 + 5.1i at 5° from a."]}, "run_times": {"this_property": ["r²SCAN single point with independent-particle optics (7 atoms, 480 k-points, 240-point k-mesh for the optics, 102 bands, k·p interpolation between the k-points): 2.0 min on 4 vCPUs (Intel Xeon)."]}}